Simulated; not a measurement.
{"formula": "C10H12La2O16", "space_group": "P2_1/c", "property": "orbital make-up of the electronic states", "method": {"name": "r²SCAN+rVV10, with Löwdin's projections of the states", "program": "our DFT code", "known_error": "In our tests on 61 crystals, our DFT code and VASP agreed within 0.05 eV on a centre and 1 point on a share nine times in ten, but another choice of orbitals often changes a share by 10 to 60% of itself, and typically moves a centre by 0.1 eV, or by 0.3 for an early metal's d and 0.7 for a metal's p."}, "notes": ["Our DFT code projects the states on free atoms' orbitals, made orthogonal by Löwdin's method, and our own script averages over energy, so counts and shares are approximate.", "A shell's centre is the mean energy of the middle 80% of its filled states, over all its element's atoms, and its marks are the means around their 10% and 90% points. Its count includes its share of the bonds, so a formally empty shell has one too.", "What a shell has below the lowest energy that is counted, as in the 2s bands of N, O and F, is left out, so its count can be short.", "Energies are from the valence-band top, and states are counted down to −12 eV. A shell may have gaps between its marks, so its centre is a mean and needn't be a level. Weight in a distant band can pull a mark far out, and the centre too.", "The shares of the highest filled and the lowest empty state are means over any states that are degenerate with them. Those within 0.3 eV can differ, since a flatter band nearby can outweigh that state.", "The rest of the states lies in shells that aren't named, such as most elements' outer s, or in no orbital, as between the atoms. Most metals' empty p shells aren't projected on, so their neighbours' counts and shares take in part of that weight.", "The d shell of La is wide enough to take in part of the neighbours' states, so its weight in the filled states can be too high.", "The f shell of La is empty in the free atom, so its count is mixed in from other states, and its weight in the filled states depends much on the projection.", "r²SCAN puts the empty f levels of La too low, so their share of the lowest empty states can be too high.", "The remaining notes are on the crystal's structure and ground state.", "The gap in r²SCAN+rVV10 is typically 20 to 30% too narrow, by our tests."], "structure": {"cell": {"a": 6.924, "b": 17.333, "c": 6.827, "beta": 104.97}, "sites": [["La", "4e", 0.2351, 0.0817, 0.4212], ["H", "4e", -0.0012, 0.1904, 0.8073], ["H", "4e", 0.0622, 0.6998, 0.4581], ["H", "4e", 0.2951, 0.7168, 0.0109], ["H", "4e", 0.3613, 0.0982, 0.9194], ["H", "4e", 0.332, 0.6794, 0.2581], ["H", "4e", 0.4795, 0.5499, 0.6558], ["C", "4e", 0.0237, 0.2258, 0.9455], ["C", "4e", 0.0963, 0.5221, 0.4962], ["C", "4e", 0.2449, 0.2232, 0.0528], ["C", "4e", 0.2342, 0.5966, 0.0219], ["C", "4e", 0.2334, 0.6772, 0.1048], ["O", "4e", 0.0328, 0.6964, 0.1002], ["O", "4e", 0.0703, 0.5649, 0.9361], ["O", "4e", 0.083, 0.5703, 0.3577], ["O", "4e", 0.2519, 0.506, 0.6318], ["O", "4e", 0.309, 0.1588, 0.1301], ["O", "4e", 0.3471, 0.2173, 0.555], ["O", "4e", 0.3862, 0.0731, 0.8007], ["O", "4e", 0.3986, 0.5628, 0.0399]], "relaxed_in": "r²SCAN+rVV10", "starting_structure": "a measured one from the Crystallography Open Database"}, "values": {"filled_shells": {"La 5d": {"electrons_per_atom": 1.1, "centre_eV": -3.78, "lower_mark_eV": -7.4, "upper_mark_eV": -0.9}, "La 4f": {"electrons_per_atom": 0.2, "centre_eV": -2.37, "lower_mark_eV": -6.4, "upper_mark_eV": -0.5}, "H 1s": {"electrons_per_atom": 0.6, "centre_eV": -5.56, "lower_mark_eV": -9.8, "upper_mark_eV": -1.8}, "C 2p": {"electrons_per_atom": 2.2, "centre_eV": -5.65, "lower_mark_eV": -9.3, "upper_mark_eV": -2.0}, "O 2p": {"electrons_per_atom": 4.6, "centre_eV": -3.09, "lower_mark_eV": -7.0, "upper_mark_eV": -0.5}}, "shares_within_0.3_eV_of_the_valence_band_top_percent": {"O 2p": 78, "C 2p": 12, "H 1s": 3, "La 5d": 1, "the rest": 6}, "shares_within_0.3_eV_of_the_conduction_band_bottom_percent": {"C 2p": 46, "O 2p": 44, "La 4f": 4, "La 5d": 2, "the rest": 4}, "shares_of_the_highest_filled_state_percent": {"O 2p": 78, "C 2p": 11, "H 1s": 5, "La 4f": 1, "the rest": 5}, "shares_of_the_lowest_empty_state_percent": {"C 2p": 47, "O 2p": 43, "La 4f": 3, "La 5d": 3, "H 1s": 1, "the rest": 4}}, "ground_state": {"method": "r²SCAN+rVV10", "program": "our DFT code", "energy_above_hull_meV_per_atom": 126, "magnetic_order": "none"}, "run_times": {"this_property": ["Our DFT code, r²SCAN+rVV10 single point with density of states (80 atoms, 48 k-points, 324-point k-mesh for the density of states): 5.8 min on 16 vCPUs (AMD EPYC)."]}}